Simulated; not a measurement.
{"formula": "C18H19NO", "space_group": "P-1", "property": "Bader charges", "method": {"name": "r²SCAN+rVV10, with Bader's analysis of the density", "program": "our DFT code", "known_error": "In our tests on over 100 crystals, our DFT code's and VASP's mean charges of an element differed by 0.01 e in the median, and by about 0.3 e at most, in perchlorates, where our DFT code's match a calculation with all the electrons."}, "notes": ["Sites are numbered by element in the order of the structure's list, and are given only where an element's atoms differ by 0.05 e or more.", "A Bader charge is not an oxidation state: in a salt it's usually smaller, and in an alloy it also counts how the atoms share the space.", "Our own script averages the atoms' charges, and gives any maximum of the density on a bond between two like atoms of a non-metal or metalloid to those atoms.", "The remaining notes are on the crystal's structure and ground state.", "In a crystal of molecules, the gap in r²SCAN+rVV10 was typically 35 to 45% narrower than by G₀W₀ in our tests."], "structure": {"cell": {"a": 8.052, "b": 10.035, "c": 10.744, "alpha": 64.83, "beta": 72.53, "gamma": 67.79}, "sites": [["C", "2i", 0.0221, 0.1446, 0.3024], ["C", "2i", 0.0389, 0.3764, 0.2896], ["C", "2i", 0.0483, -0.0093, 0.3277], ["C", "2i", 0.0702, 0.0463, 0.7152], ["C", "2i", 0.1024, 0.473, 0.3122], ["C", "2i", 0.1232, 0.2169, 0.3338], ["C", "2i", 0.1135, 0.5836, 0.7868], ["C", "2i", 0.1229, 0.7406, 0.7633], ["C", "2i", 0.2135, 0.932, 0.7806], ["C", "2i", 0.1985, 0.2337, 0.93], ["C", "2i", 0.2413, 0.7777, 0.8048], ["C", "2i", 0.2549, 0.4095, 0.3769], ["C", "2i", 0.2776, 0.1544, 0.3958], ["C", "2i", 0.2865, 0.4662, 0.7543], ["C", "2i", 0.3432, 0.2521, 0.4163], ["C", "2i", 0.3491, 0.3139, 0.8696], ["C", "2i", 0.3893, 0.3466, 0.9833], ["C", "2i", 0.4779, 0.7931, 0.1838], ["H", "2i", 0.0351, 0.5957, 0.2811], ["H", "2i", 0.0534, 0.1661, 0.6933], ["H", "2i", 0.0627, 0.5334, 0.8984], ["H", "2i", 0.0677, 0.3058, 0.9649], ["H", "2i", 0.1557, 0.9006, 0.3827], ["H", "2i", 0.1791, 0.1998, 0.8526], ["H", "2i", 0.235, 0.1304, 1.0206], ["H", "2i", 0.3062, 0.9632, 0.8113], ["H", "2i", 0.2723, 0.4247, 0.0254], ["H", "2i", 0.3054, 0.4831, 0.3968], ["H", "2i", 0.3437, 0.0314, 0.4298], ["H", "2i", 0.3549, 0.6895, 0.8535], ["H", "2i", 0.3646, 0.7432, 0.225], ["H", "2i", 0.4179, 0.619, 0.4521], ["H", "2i", 0.4381, 0.9007, 0.0976], ["H", "2i", 0.4264, 0.2394, 0.0707], ["H", "2i", 0.4641, 0.2067, 0.4633], ["H", "2i", 0.5024, 0.397, 0.9418], ["H", "2i", 0.4988, 0.8205, 0.2651], ["O", "2i", 0.3228, 0.6306, 0.5337], ["N", "2i", 0.3845, 0.4877, 0.6336]], "relaxed_in": "r²SCAN+rVV10", "starting_structure": "a measured one from the Crystallography Open Database"}, "values": {"mean_charges_e": {"C": 0.02, "H": 0.06, "O": -0.78, "N": -0.71}, "charges_of_unlike_sites_e": {"C1": -0.02, "C2": -0.04, "C3": -0.03, "C4": -0.03, "C5": -0.03, "C6": -0.02, "C7": 0.03, "C8": -0.03, "C9": -0.04, "C10": -0.02, "C11": -0.02, "C12": -0.04, "C13": -0.03, "C14": 0.68, "C15": -0.03, "C16": 0.1, "C17": -0.03, "C18": -0.01, "H1": 0.04, "H2": 0.04, "H3": 0.03, "H4": 0.01, "H5": 0.06, "H6": 0.01, "H7": 0.02, "H8": 0.03, "H9": 0.01, "H10": 0.06, "H11": 0.04, "H12": 0.05, "H13": 0.02, "H14": 0.62, "H15": 0.0, "H16": 0.02, "H17": 0.05, "H18": 0.01, "H19": 0.0}, "mean_basin_volumes_Å3": {"C": 10.2, "H": 6.8, "O": 15.8, "N": 13.0}}, "ground_state": {"method": "r²SCAN+rVV10", "program": "our DFT code", "energy_above_hull_meV_per_atom": 177, "magnetic_order": "none"}, "notes_on_the_results": {"notes": ["The basins leave out 5% of the cell, where the density is under 0.001 electrons per bohr³.", "The remaining notes are on the crystal's structure and ground state.", "Its volume ends 7% smaller than in the measured structure from which it began. The calculation leaves out thermal and zero-point expansion."]}, "run_times": {"this_property": ["Our DFT code, r²SCAN+rVV10 single point with Bader charges (78 atoms, 60 k-points): 49 s on 16 vCPUs (AMD EPYC)."]}}